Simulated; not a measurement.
{"formula": "LiCu5Br12", "space_group": "C2/m", "property": "magnetic ground state among collinear orders", "method": {"name": "r²SCAN+rVV10", "program": "dft", "known_error": "On insulators without a U in our tests, it told rightly whether a magnet has a net moment or is an antiferromagnet in 124 of 135, missed measured ordered moments by 0.4 μB on average, and gave an order to 9 of 22 that really have none. Its competing phases and elements may have used any of our builds. Put on one zero, their energies agreed within 0.13 meV per atom in nine of ten, but about one magnetic run in fifty ended in another state."}, "notes": ["The moments are spins alone, and a site's is that within a sphere whose radius is about 0.4 of its atom's shortest bond.", "A label such as Cu1 counts that element's sites, in the structure's order.", "Without a U, the gap in r²SCAN+rVV10 of a compound with moments on an open d shell can be several times too narrow."], "caution": "Some of these results are doubtful; see the notes after them.", "structure": {"cell": {"a": 7.101, "b": 10.449, "c": 12.428, "beta": 102.33}, "sites": [["Li", "2a", 0, 0, 0], ["Cu", "2d", 0, 0.5, 0.5], ["Cu", "4g", 0, 0.33, 0], ["Cu", "4h", 0, 0.1676, 0.5], ["Br", "4i", 0.0685, 0, 0.3789], ["Br", "4i", 0.3411, 0, 0.8855], ["Br", "8j", 0.0717, 0.3334, 0.3798], ["Br", "8j", 0.1683, 0.1789, 0.1249]], "relaxed_in": "r²SCAN+rVV10", "starting_structure": "a calculated one from the Alexandria database"}, "values": {"magnetic_order": "antiferromagnetic", "kind_of_order_is_decided_in_this_method": false, "net_moment_μB_per_formula_unit": 0.0, "site_moments_μB": {"Cu1": [0.47, -0.47], "Cu2": [0.26, -0.26], "Cu3": [0.48, -0.48], "Br2": [0.08, -0.08], "Br3": [0.16, -0.16], "Br4": [0.04, -0.04]}, "list_of_orders": [{"order": "the ground state's order (spins opposed in all of the Cu3–Cu3 pairs at 3.48 Å, none of the Cu1–Cu3 pairs at 3.49 Å, all of the Cu2–Cu3 pairs at 6.42 Å, all of the Cu1–Cu2 pairs at 6.44 Å and half of the Cu2–Cu3 pairs at 6.47 Å)", "energy_meV_per_magnetic_atom": -4.9}, {"order": "spins opposed in none of the Cu3–Cu3 pairs at 3.48 Å, all of the Cu1–Cu3 pairs at 3.49 Å, all of the Cu2–Cu3 pairs at 6.42 Å, none of the Cu1–Cu2 pairs at 6.44 Å and all of the Cu2–Cu3 pairs at 6.47 Å", "energy_meV_per_magnetic_atom": -3.9}, {"order": "spins opposed in all of the Cu3–Cu3 pairs at 3.48 Å, half of the Cu1–Cu3 pairs at 3.49 Å, half of the Cu2–Cu3 pairs at 6.42 Å, none of the Cu1–Cu2 pairs at 6.44 Å and half of the Cu2–Cu3 pairs at 6.47 Å", "energy_meV_per_magnetic_atom": -3.5}, {"order": "parallel spins", "energy_meV_per_magnetic_atom": 0}]}, "ground_state": {"method": "r²SCAN+rVV10", "program": "dft", "energy_above_hull_meV_per_atom": 21}, "notes_on_the_results": {"notes": ["By their coarse meshes of k-points, the list's energies can be several meV off.", "The magnetic order is undecided, since the lowest states are too close to rank with confidence. One of them has a net moment of 2.0 μB per formula unit, and the values are for another. Spins are parallel out to 3.47 Å, and opposed in all of the Cu3–Cu3 pairs at 3.50 Å and in none of the Cu2–Cu2 pairs at 3.55 Å. The spins form alternating (110) layers, 0.9 to 1.9 Å apart.", "This is the lowest state found from 37 collinear starts. The list's distances and energies, per Cu, are from rougher runs with fewer k-points, on the structure relaxed from parallel spins. With the two compared states relaxed and with the full k-points, this state lies 6.6 meV per Cu below parallel spins. The list leaves out further states, from −3.4 up."]}}